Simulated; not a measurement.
{"formula": "Ag2GeTeS2", "space_group": "Imm2", "property": "point defect", "of": {"defect": "Te vacancy"}, "method": {"name": "r²SCAN+rVV10 supercell at one k-point, searched from several starting structures in PBEsol, corrected for its size, and set against HSE06's band edges", "program": "VASP 6.6.1, with our DFT code for the band edges and the permittivity, and pydefect 0.10.1 for the correction", "known_error": "Seven anion vacancies' levels were 0.6 eV from measured ones on average; formation energies were 0.5 eV off for Schottky and Frenkel pairs, nearly all in halides, and a like calculation of neutral oxygen vacancies was 0.8 eV off."}, "notes": ["Charges from +2 to −2 were calculated, in a supercell of 48 atoms whose images lie 10.2 Å apart. There, at one mean-value k-point, away from Γ, VASP relaxed twelve defect structures with PBEsol, and then, with r²SCAN+rVV10, the best at each charge that the defect held. A relaxation stops, often at its first step in the second functional, once it is predicted to gain under 4 meV more in the first or 8 meV in the second, and that gain is counted. One that runs out of steps may have up to 50 meV left. The size correction (after Kumagai and Oba) uses a static permittivity of 9.9 to 12.3 by axis, from our DFT code's perturbation theory with r²SCAN. That functional gives this crystal a direct gap of only 0.42 eV, so the permittivity is a rough one, from a coarse k-mesh that avoids the points of high symmetry.", "The remaining notes are on the crystal's structure and ground state.", "r²SCAN+rVV10 puts Cu's and Ag's filled d levels too high, so such a compound's gap is typically 0.6 to 1.1 eV too narrow, and can close."], "caution": "Some of these results are doubtful; see the notes after them.", "structure": {"cell": {"a": 4.113, "b": 11.938, "c": 6.065}, "sites": [["Ag", "4d", 0, 0.3204, 0], ["Ge", "2a", 0, 0, 0.0779], ["Te", "2b", 0, 0.5, 0.3006], ["S", "4d", 0, 0.1577, 0.2643]], "relaxed_in": "r²SCAN+rVV10", "starting_structure": "a calculated one, made by putting other elements into a structure from the Materials Project or the Crystallography Open Database and relaxing it with the learned potential PET-OMat"}, "values": {"host_band_gap_eV": 0.98, "stable_charges": [0, -1, -2], "further_charges_may_be_stable": true, "transition_levels": [{"charges": "0/-1", "above_valence_band_eV": null, "below_conduction_band_eV": null}, {"charges": "-1/-2", "above_valence_band_eV": null, "below_conduction_band_eV": null}], "formation_energy_with_fermi_level_at_valence_band_top_eV": {"+2": 1.88, "+1": 1.99, "0": null, "-1": null, "-2": 3.32}, "formation_energy_with_fermi_level_in_mid_gap_eV": null, "growth_for_these_energies": {"favours_the_defect": "most", "chemical_potentials_from_elements_at_0_K_eV": {"Te": -0.24}, "in_equilibrium_with": ["the phases into which the crystal would decompose, in its place", "elemental Ag", "solid Ag₂Te from the Materials Project"]}, "opposite_growth": {"chemical_potentials_from_elements_at_0_K_eV": {"Te": 0.0}, "in_equilibrium_with": ["the phases into which the crystal would decompose, in its place", "elemental Te"], "adds_to_formation_energy_eV": 0.24}, "unpaired_electrons": {"0": 0, "-1": 1, "-2": 0}}, "ground_state": {"method": "r²SCAN+rVV10", "program": "our DFT code", "energy_above_hull_meV_per_atom": 37, "magnetic_order": "none"}, "notes_on_the_results": {"notes": ["Aligned by the mean electrostatic potential, HSE06's valence-band top lies 0.39 eV below r²SCAN+rVV10's, and its conduction-band bottom 0.20 eV above r²SCAN+rVV10's, whose gap is 0.39 eV with the supercell's settings. These values leave out spin–orbit coupling, which hardly changes the ground state's gap. Unless it is said below, a deep level stays put while those edges move, so its depth changes by that edge's shift.", "It isn't clear whether one of its orbitals shifts with a band edge from r²SCAN to HSE06, which leaves its donor level (between 0.60 and 0.98 eV below the conduction-band bottom), its formation energy and its level (−1/−2) unsettled.", "At a charge of 0, its 2 nearest Ge (at first 2.66 Å away) move about 0.35 Å inwards, and its 2 nearest Ag (at first 2.81 Å away) move about 0.5 Å outwards. At a charge of −1, with one unpaired electron, its 2 nearest Ge (at first 2.66 Å away) move about 0.45 Å inwards, and its 2 nearest Ag (at first 2.81 Å away) move about 0.55 Å outwards. At a charge of −2, its 2 nearest Ge (at first 2.66 Å away) move about 0.55 Å inwards, and its 2 nearest Ag (at first 2.81 Å away) move about 0.55 Å outwards.", "At a charge of +2 it or the atoms near it can rearrange, but the best such structure that was found misses being stable by 0.03 eV where it comes nearest: its 2 nearest Ge (at first 2.66 Å away) move about 0.65 Å outwards, and its 2 nearest Ag (at first 2.81 Å away) move about 0.45 Å outwards.", "These energies put the crystal 37 meV per atom above its competing phases of other formulas, so it is taken as level with them, which narrows the chemical potentials' range or fixes them.", "At a charge of −1 the defect can capture a hole from the valence-band top, which frees 0.53 eV. Its luminescence isn't settled, since its level (0/−1) turns on whether one of its orbitals moves with a band edge, which is in doubt, so these numbers are only for information. The atoms then move, by 1.8 amu^½ Å in mass-weighted distance, and give 0.09 eV to phonons, so the emission peaks at 0.44 eV. Of that relaxation, 0.05 eV is the correction for the cell's size, mostly for the ions' polarisation beyond it. The motion and its forces are only those within the cell. They relax too little within the cell for the phonons' energy to be told from noise, but by a classical estimate the band is 0.16 eV wide at half its height at 300 K. As it came, that energy is 20 meV, for a Huang–Rhys factor of 4.5, which is only for information. The two states' parabolas cross 0.53 eV up, which is the classical barrier to capture without light. Any error in HSE06's gap passes into these energies.", "With the Fermi level at the valence-band top, S on Te's site and a distant vacancy of S together cost 0.6 eV less, so there this vacancy may turn into such a pair.", "These numbers aren't settled, and are only for information. With the Fermi level at the valence-band top, the formation energy came out at 1.85 eV at a charge of 0 and 2.38 eV at −1. Counted from the valence-band top, the runs put the level (0/−1) at 0.53 eV and the level (−1/−2) at 0.94 eV. In mid-gap the formation energy came out at 1.85 eV."]}, "run_times": {"this_property": ["Our DFT code, r²SCAN single point, 2 runs (6 atoms): 9 s (64 k-points) and 15 s (240 k-points) on 4 vCPUs (AMD EPYC).", "Our DFT code, r²SCAN single point with band energies, 2 runs (6 atoms, 144 k-points): 9 s (bands at 4 k-points) and 29 s (bands at 162 k-points) on 4 vCPUs (AMD EPYC).", "Our DFT code, HSE06 single point with band energies (6 atoms, 135 k-points, bands at 1 k-point): 70 s on 16 vCPUs (AMD EPYC).", "Our DFT code, HSE06 single point (6 atoms, 135 k-points): 60 s on 16 vCPUs (AMD EPYC).", "Our DFT code, r²SCAN single point with band energies (6 atoms, 135 k-points, bands at 4 k-points): 11 s on 4 vCPUs (Intel Xeon 6975P-C).", "Our DFT code, r²SCAN DFPT permittivity and Born charges with their ground state (6 atoms, 48 k-points): 1.7 min on 4 vCPUs (AMD EPYC).", "Our DFT code, r²SCAN DFPT Γ-point phonons with their ground state (6 atoms, 48 k-points): 5.9 min on 4 vCPUs (AMD EPYC 9R45).", "pydefect, finite-size charge corrections, 14 runs: 2 to 3 s each on 4 vCPUs, summing to 36 s.", "Its runs, timed or not, include those on the perfect crystal, and any on an element, but not those behind its hull of competing phases."]}}